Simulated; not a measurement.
{"formula": "CrTiGeO6", "space_group": "P4_2nm", "property": "piezoelectric response", "method": {"name": "r²SCAN+U (U = 1 eV on Cr and 1.4 eV on Ti), from the Berry phases and stresses of strained cells, the Born charges and the vibrations at Γ, at 0 K", "program": "dft", "known_error": "In our tests of r²SCAN on three crystals like wurtzite, d₃₃ was 2 to 20% from the measured one, and a soft crystal's coefficients, or those whose electrons' and atoms' parts largely cancel, can be much further off; none of those tests was on a magnet."}, "notes": ["The remaining notes are on the crystal's structure and ground state.", "r²SCAN+U can choose the wrong magnetic order, or give one to a crystal that really has none."], "structure": {"cell": {"a": 4.471, "c": 8.789}, "sites": [["Cr", "2a", 0, 0, 0], ["Ti", "2a", 0, 0, 0.3283], ["Ge", "2a", 0, 0, 0.6669], ["O", "4c", 0.1911, 0.1911, 0.8318], ["O", "4c", 0.199, 0.199, 0.5049], ["O", "4c", 0.2011, 0.2011, 0.1658]], "relaxed_in": "r²SCAN+U (U = 1 eV on Cr and 1.4 eV on Ti)", "starting_structure": "a calculated one from the Alexandria database"}, "values": {"largest_longitudinal_e_C_per_m2": null, "largest_longitudinal_d_pC_per_N": null, "largest_shear_d_pC_per_N": null, "size_of_hydrostatic_d_pC_per_N": null, "largest_longitudinal_g_mV_m_per_N": null, "largest_thickness_coupling_k2_percent": null, "largest_shear_thickness_coupling_k2_percent": null, "largest_clamped_film_e31f_C_per_m2": null, "largest_harvesting_figure_GPa": null, "e_C_per_m2": null, "d_pC_per_N": null}, "ground_state": {"method": "r²SCAN+U", "program": "dft", "energy_above_hull_meV_per_atom": 49, "magnetic_order": "antiferromagnetic"}, "notes_on_the_results": {"notes": ["No reliable coefficients were found. A vibration at Γ is imaginary, at 81i cm⁻¹, so in r²SCAN+U the crystal would distort, unless zero-point motion or heat holds it. The response to a strain is given only at a minimum. That vibration's kinetic energy is 43% O, 39% Ti and 15% Ge. Moving the atoms along the vibration at 81i cm⁻¹ would lower the space group to Cm or Pc, or further, depending on how its components are combined.", "The remaining notes are on the crystal's structure and ground state.", "In our tests on oxides of tetravalent or pentavalent Cr, so narrow a gap in r²SCAN with a U was typically a quarter of HSE06's. So it may be several times too narrow, though the only one that we could set against measurement was too wide."]}, "run_times": {"this_property": ["r²SCAN+U finite-difference Γ-point phonons with their ground state (36 atoms, 75 k-points, spin-polarised): 14 min on 16 vCPUs (AMD EPYC).", "r²SCAN+U single point with Berry-phase polarisation, 22 runs (36 atoms, 6×6×6 k-mesh, spin-polarised): 19 s to 6.3 min each on 16 vCPUs, summing to 64 min.", "HSE06 single point (36 atoms, 32 k-points, spin-polarised): 11 min on 16 vCPUs (Intel Xeon).", "HSE06 DFPT permittivity and Born charges with their ground state (36 atoms, 32 k-points, further k-points of its own for the field's response, spin-polarised): 11 min on 32 vCPUs (Intel Xeon).", "Together these used 30 vCPU-hours."]}}